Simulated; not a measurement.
{"formula": "BaZn2As2", "space_group": "Pnma", "property": "dielectric response", "method": {"name": "r²SCAN perturbation theory, at 0 K", "program": "dft", "known_error": "In our tests against measurements, in r²SCAN, electronic permittivities of main-group and closed-shell compounds were typically 4% too high (65 crystals), and static ones from 20 to 40 were 16% off (20, mostly measured at room temperature)."}, "notes": ["In our tests on crystals that have gaps under 1.5 eV and no Pb or Bi, the electronic permittivity was up to 40% off.", "The indices and the reflectance, at normal incidence, hold well below the gap and above the vibrations, and the polarisability is by Clausius and Mossotti's relation. A single permittivity is a mean over directions, and the single index and the reflectance follow from the mean electronic permittivity. The principal indices are listed lowest first, and the birefringence is their spread.", "Tensors have x along a and y in the plane of a and b, and a Born tensor is that of the atom at its site's listed position, with a row for each direction of the field. An element's sites are numbered in the structure's order.", "The listed frequencies are harmonic, at Γ and transverse, with each degenerate set given once. Stability away from Γ wasn't calculated."], "caution": "Some of these results are doubtful; see the notes after them.", "structure": {"cell": {"a": 10.032, "b": 4.246, "c": 10.874}, "sites": [["Ba", "4c", 0.247, 0.25, 0.3262], ["Zn", "4c", 0.048, 0.25, 0.6172], ["Zn", "4c", 0.099, 0.25, 0.0505], ["As", "4c", 0.3504, 0.25, 0.0399], ["As", "4c", 0.4788, 0.25, 0.6595]], "relaxed_in": "r²SCAN", "starting_structure": "a measured one from the Crystallography Open Database"}, "values": {"static_permittivity": 22.7, "electronic_permittivity": 12.5, "ionic_permittivity": 10.2, "refractive_index": 3.53, "principal_refractive_indices": [3.502, 3.523, 3.576], "birefringence": 0.074, "reflectance_below_the_gap": 0.312, "electronic_polarisability_Å3_per_formula_unit": 21.9, "static_permittivity_tensor": [[24.9, 0, 0], [0, 19.5, 0], [0, 0, 23.7]], "electronic_permittivity_tensor": [[12.4, 0, 0], [0, 12.3, 0], [0, 0, 12.8]], "born_charges_e": [{"site": "Ba", "mean": 2.95, "tensor": [[3.03, 0, -0.61], [0, 2.56, 0], [0.3, 0, 3.27]]}, {"site": "Zn1", "mean": 1.84, "tensor": [[1.03, 0, 0.03], [0, 1.83, 0], [-0.05, 0, 2.65]]}, {"site": "Zn2", "mean": 1.85, "tensor": [[2.29, 0, 0.32], [0, 1.95, 0], [0.28, 0, 1.31]]}, {"site": "As1", "mean": -3.27, "tensor": [[-3.46, 0, 0.04], [0, -2.99, 0], [0.19, 0, -3.36]]}, {"site": "As2", "mean": -3.37, "tensor": [[-2.9, 0, 0.13], [0, -3.35, 0], [0.18, 0, -3.87]]}], "infrared_active_frequencies_cm-1": [57, 70, 72, 76, 81, 87, 91, 106, 116, 122, 138, 142, 161, 161, 169, 177, 177, 193, 199, 203, 205, 207], "permittivity_that_each_adds": [0.33, 0.01, 0.19, 0.82, 0.07, 1.65, 0.75, 1.02, 0.01, 0.19, 0.33, 0.36, 0.5, 0.49, 0.84, 0.13, 0.87, 0.49, 0.31, 0.26, 0.01, 0.6], "other_optical_frequencies_cm-1": [50, 57, 60, 62, 66, 67, 69, 73, 76, 80, 87, 87, 88, 91, 95, 105, 106, 107, 121, 131, 153, 154, 166, 172, 175, 176, 181, 181, 199, 207, 208, 208, 217, 225, 225], "highest_polar_longitudinal_frequency_cm-1": 229}, "ground_state": {"method": "r²SCAN", "program": "dft", "energy_above_hull_meV_per_atom": 0, "magnetic_order": "none"}, "notes_on_the_results": {"notes": ["The k-mesh may be coarse for the vibrations. It wasn't refined further, since a small error in their forces would change the static permittivity by under 4%.", "The least direct gap is only 0.54 eV in r²SCAN, whose gaps are usually too narrow, so the electronic permittivity and the figures that grow with it may be too large. In our tests r²SCAN's ε∞ was 7% above measurement in GaAs, but 29% in Cu₂O, whose band edge has d states.", "Of the 10.2 that the ions add to the mean permittivity, 1.65 comes from the vibration at 87 cm⁻¹ (kinetic energy 65% Ba, 18% Zn and 18% As), 1.02 from that at 106 cm⁻¹ (62% Ba, 20% As and 18% Zn) and 0.87 from that at 177 cm⁻¹ (57% As and 43% Zn). The lowest vibration that adds 0.1 or more is at 57 cm⁻¹ (77% Ba and 14% Zn), and adds 0.33. The polar vibrations' mean frequency, weighted by what each adds and taken over inverse squares, is 108 cm⁻¹.", "The lowest optical vibration's kinetic energy is 43% Ba, 32% Zn and 25% As, and the highest one's 61% As and 37% Zn.", "The structure's symmetry forbids piezoelectricity.", "The remaining notes are on the crystal's structure and ground state.", "Learned potentials relaxed some other structures of this formula and put them higher, and DFT didn't calculate them, so one may still be lower.", "At its size, the gap in r²SCAN is typically 20 to 40% too narrow, by our tests, and can be under half the real one."]}, "run_times": {"this_property": ["r²SCAN DFPT Γ-point phonons, permittivity and Born charges with their ground state (20 atoms, 84 k-points, further k-points of its own for the field's response): 4.3 min on 16 vCPUs (AMD EPYC)."]}}